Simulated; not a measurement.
{"formula": "BaMgCoF6", "space_group": "C2/c", "property": "band gap and magnetic moments under pressure", "method": {"name": "r²SCAN+U (U = 2.3 eV on Co), from cells of slightly less and more volume with the shape and atoms relaxed, at 0 K", "program": "dft", "known_error": "In our tests of r²SCAN on nine mostly stiff crystals without moments, the gap's dE/d ln V was on average 1.0 eV from the measured one and its dE/dP 7 meV per GPa, though a soft crystal's error per GPa can be many times that, and those tests say nothing of a magnet's slopes."}, "notes": ["The remaining notes are on the crystal's structure and ground state.", "The crystal's structure is within 0.1 Å of space group P-31c.", "In our tests on five chlorides and bromides, the gap in r²SCAN with a U was up to 1.5 eV too narrow. We have tested no fluoride, whose gap may be several eV too narrow.", "r²SCAN+U can choose the wrong magnetic order, or give one to a crystal that really has none.", "With a U, an order of the d orbitals can distort a crystal far more than it really does."], "caution": "Some of these results are doubtful; see the notes after them.", "structure": {"cell": {"a": 5.33, "b": 9.277, "c": 11.127, "beta": 90.07}, "sites": [["Ba", "4a", 0, 0, 0], ["Mg", "4e", 0, 0.3344, 0.25], ["Co", "4e", 0, 0.667, 0.25], ["F", "8f", 0.1167, 0.4964, 0.3524], ["F", "8f", 0.1815, 0.1906, 0.3508], ["F", "8f", 0.1936, 0.1864, 0.8503]], "relaxed_in": "r²SCAN+U (U = 2.3 eV on Co)", "starting_structure": "a calculated one from the Alexandria database"}, "values": {"gap_slope_with_pressure_meV_per_GPa": -10.5, "gap_slope_with_log_volume_eV": 0.69, "least_direct_gap_slope_with_log_volume_eV": 0.72, "log_moment_slope_with_log_volume": -0.01, "hydrostatic_bulk_modulus_GPa": 65.8}, "ground_state": {"method": "r²SCAN+U", "program": "dft", "energy_above_hull_meV_per_atom": 30, "band_gap_eV": 3.99, "magnetic_order": "ferromagnetic", "kind_of_order_is_decided_in_this_method": false}, "notes_on_the_results": {"notes": ["With 2% less and more volume (steps of 0.02 in ln V), and the shape and atoms relaxed, in the same magnetic order, the pressure changes by +1.37 and −1.26 GPa, which is a bulk modulus of 65.8 GPa. Each 1% of volume changes a by 0.27%, b by 0.27% and c by 0.46%, and the angles too.", "The r²SCAN+U gap changes by −14 meV when squeezed and by +14 meV when stretched, so dE/d ln V is 0.69 eV and dE/dP is −10.5 meV per GPa.", "The least direct gap changes by −15 meV when squeezed and by +14 meV when stretched, so its dE/d ln V is 0.72 eV and its dE/dP is −10.9 meV per GPa.", "The integral of the spin density's size, which is 0.34 μB per atom, changes by +0.02% when squeezed and by −0.02% when stretched, so d ln m/d ln V is −0.01. The net moment doesn't change.", "A slope of under 1 eV in the volume is within the method's error, so even its sign is unsure.", "The remaining notes are on the crystal's structure and ground state.", "The crystal's relaxation began in space group P-31c with 18 atoms in the primitive cell, and didn't keep that symmetry.", "The magnetic order is undecided, since the lowest states are too close to rank with confidence."]}, "run_times": {"this_property": ["r²SCAN+U relaxation in a fixed cell, 7 runs (18 atoms, 147 k-points, spin-polarised): from 25 s (1 step) to 61 s (4 steps) on 16 vCPUs (AMD EPYC), summing to 5.2 min.", "r²SCAN+U single point with band energies, 3 runs (18 atoms, 147 k-points, bands at 61 k-points, spin-polarised): 29 to 54 s each on 16 vCPUs (AMD EPYC), summing to 1.9 min.", "Together these used 1.9 vCPU-hours."]}}